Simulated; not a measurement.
{"step": "SiH3CH3* → CH3* + SiH3*", "face": "NbSi₂(10-12)", "about": "Part of a network of reactions for the thermal atomic layer deposition of NbSi2 on itself. The slab was cut from the crystal at rev-vdW-DF2's lattice (a = 4.810, c = 6.607 Å), and is 7.6 Å thick, with its lowest 52% of atoms held and Si outermost. In rev-vdW-DF2 it had the lowest surface energy, by only 1 to 3%, of 24 endings of 6 low-index faces that aren't polar, each in its smallest cell, at chemical potentials midway between those of the film's equilibria with its two neighbouring solids. In rev-vdW-DF2's tests of this slab with Cl, CO and an adatom, a finer k-mesh than the energies' moved an energy of adsorption by up to 0.006 eV (0.5%), a wider cell (where the site was the same) by 0.01 eV (1.0%), and more held layers by 0.03 eV (2.5%), where the percentages are of those energies' mean size.", "method": "Plane-wave PAW DFT in our DFT code. rev-vdW-DF2 made the structures and vibrations, from starts that learned potentials proposed, and r²SCAN+rVV10, optB88-vdW and RPBE are single points on those structures. optB88-vdW is close kin to rev-vdW-DF2, so their agreement shows little, and RPBE has no dispersion, so it binds large fragments too weakly. A star marks what is adsorbed. Each fragment is alone in its cell on a clean face, where a film that grows is crowded and rough. Energies are electronic, with no zero-point energy unless they say so. The slab is Nb27Si60, with its lowest 45 atoms held, in a cell of 1.53 nm² by 25 Å, with a dipole correction. Its k-mesh is 2×2 shifted for structures and 3×3 shifted for energies, which are extrapolated from a Gaussian smearing of 0.2 eV. Each energy had a search for lower electronic states. rev-vdW-DF2's also tested for a magnet, and the other methods have spin only where it found one. Wavenumbers are with the slab held still, so by the reduced mass the stretch of a bond to one of its atoms is too low, by up to about half where that atom is much the lighter. Reactants and products are each at their lowest found, and apart, from runs that aren't among those timed here. For a metal complex that any cycle doses, a whole silane, H2, O2, O3 and N2O, that is only among the forms in which it lands from the gas. Free molecules and solids were relaxed in rev-vdW-DF2 too, in cells and meshes of their own, and each method has one cutoff for them and the slab. Atoms count as bonded within 1.22 times the sum of their covalent radii plus 0.1 Å, and hollows of different stacking aren't told apart.", "search": "The learned potential PET-MAD began 18 scans and 40 guesses with the bonds half made, and refined the lowest, which it also tried at 24 other places. Another learned potential climbed from 32 copies of the lowest tops. DFT tried 2 of the lowest paths, and a lower one may exist. Moves between sites and conformers are taken to be faster than the step. One calculator jumped between all these structures, which is the likely cause of any warning on its trajectory's energy.", "known_errors": ["Against 15 barriers of small molecules on Ru, Rh, Ir and NiAl, derived from measurements (three are those of functionals that match molecular beams, one of them RPBE), the mean absolute error was 0.41 eV (46% of the mean size) in rev-vdW-DF2, 0.50 (55%) in r²SCAN+rVV10, 0.35 (39%) in optB88-vdW and 0.16 (18%) in RPBE. On average rev-vdW-DF2 put the 7 from the gas 0.56 eV (77%) too low, the 5 splittings on the surface 0.29 eV (31%) too low and the 3 recombinations 0.28 eV (22%) too high. In rev-vdW-DF2, 29 differences between them of over 0.2 eV (0.87 on average) were 58% off, and 86% had the right sign. So rev-vdW-DF2 missed our pass mark (0.2 eV and 25%, with differences under 50% off and 85% right in sign). RPBE met it. Trends between faces are barely tested. No measured case had a halogen, a precursor or a large ligand, or was on Mo or a silicide.", "A random 162 steps were searched again on PET-MAD alone, about three times as hard and from another seed. In rev-vdW-DF2 its top was over 0.1 eV lower (about 14% of a typical barrier) in 24, and that much higher in 11. Only 10 of the lower ones were converged saddles that lead to the products, and those were at most 0.5 eV lower.", "As a test of the program alone, VASP made r²SCAN+rVV10 single points on the same structures for 1099 steps of smaller fragments without spin. Its barriers differed from our DFT code's by a mean 0.004 eV (0.6% of their mean size), and by at most 0.03."], "outcome": "The top is a saddle that was converged on DFT's forces, with a negative curvature along its mode. DFT relaxations from its two sides gave the structures before and after it. Those could stop at 0.05 eV/Å, so either may be a shelf and no true minimum.", "top_above_the_reactants_eV": {"rev-vdW-DF2": 1.22, "r²SCAN+rVV10": 1.28, "optB88-vdW": 1.29, "RPBE": 1.31, "range": "0.09 eV, 7% of their mean size (0.07 eV without RPBE)"}, "top_above_the_free_molecule_eV": {"rev-vdW-DF2": 0.37, "r²SCAN+rVV10": 0.37, "optB88-vdW": 0.59, "RPBE": 1.21, "range": "0.84 eV, 132% of their mean size (0.22 eV without RPBE)", "signs": "agree"}, "reaction_energy_eV": {"rev-vdW-DF2": -0.4, "r²SCAN+rVV10": -0.5, "optB88-vdW": -0.46, "RPBE": -0.29, "range": "0.21 eV, 51% of their mean size (0.10 eV without RPBE)", "signs": "agree"}, "rates": {"about": "By transition-state theory, at kT/h over the highest in free energy of the top and the two sides, with no tunnelling, diffusion or count of equivalent paths. Where two fragments meet, a constant is per site, and is to be multiplied by both coverages. The adsorbate's atoms vibrate harmonically on a rigid slab, with imaginary modes and those under 50 cm⁻¹ raised to that, which understates the entropy of what is loosely bound.", "°C": [200, 300, 400], "forward": {"rev-vdW-DF2_zero_point_change_to_the_top_eV": -0.05, "rev-vdW-DF2_prefactor_over_the_top_at_300_°C_per_s": "2.6e+12", "log10_rate_constant_per_s": {"rev-vdW-DF2": [-0.1, 2.1, 3.7], "r²SCAN+rVV10": [-0.7, 1.6, 3.3], "optB88-vdW": [-0.8, 1.5, 3.2], "RPBE": [-1.0, 1.4, 3.0], "range": [0.9, 0.7, 0.7], "range_without_RPBE": [0.7, 0.6, 0.5]}}, "backward": {"rev-vdW-DF2_zero_point_change_to_the_top_eV": -0.05, "rev-vdW-DF2_prefactor_over_the_top_at_300_°C_per_s": "5.8e+12", "log10_rate_constant_per_s": {"rev-vdW-DF2": [-3.9, -1.0, 1.1], "r²SCAN+rVV10": [-5.7, -2.4, -0.1], "optB88-vdW": [-5.4, -2.2, 0.1], "RPBE": [-3.7, -0.8, 1.2], "range": [2.0, 1.6, 1.3], "range_without_RPBE": [1.8, 1.4, 1.2]}}, "from_the_gas": {"about": "Of an ideal gas that is trapped at every collision, and then either leaves or takes this step, on 15 sites a nm².", "collisions_per_site_and_s_at_10_Pa": [12000.0, 11000.0, 10000.0], "log10_chance_per_collision": {"rev-vdW-DF2": [-7.9, -7.2, -6.7], "r²SCAN+rVV10": [-7.9, -7.2, -6.7], "optB88-vdW": [-10.2, -9.1, -8.3], "RPBE": [-16.9, -14.6, -13.0], "range": [9.0, 7.4, 6.3], "range_without_RPBE": [2.3, 1.9, 1.6]}}}, "in_rev-vdW-DF2": {"apart": {"SiH3CH3*": "Si to 2 Nb and 1 Si; H to 1 Nb (×2)", "CH3*": "C to 1 Nb and 1 Si; H to 1 Nb", "SiH3*": "Si to 1 Nb and 1 Si; H to 1 Nb"}, "along_the_path": {"before": {"eV_against_the_top_on_the_structures_mesh": -1.24, "parting_C1–Si5_Å": 1.89, "bonded": "Si to 2 Nb and 1 Si; H to 1 Nb (×2)"}, "top": {"eV_against_the_top_on_the_structures_mesh": 0.0, "parting_C1–Si5_Å": 2.25, "bonded": "C to 1 Si; Si to 2 Nb and 2 Si; H to 1 Nb (×2)"}, "after": {"eV_against_the_top_on_the_structures_mesh": -1.12, "parting_C1–Si5_Å": 3.77, "bonded": "C to 1 Si; Si to 2 Nb and 1 Si; H to 1 Nb (×2)"}}, "at_the_top": {"bonds_to_the_slab_Å": {"C1–Si(s)": [2.2], "Si5–Nb(s)": [2.49, 2.79], "Si5–Si(s)": [2.71, 2.8], "H7–Nb(s)": [1.87], "H8–Nb(s)": [1.98]}, "own_bonds_Å": {"C1–H2": 1.11, "C1–H3": 1.1, "C1–H4": 1.1, "C1–Si5": 2.25, "Si5–H6": 1.49, "Si5–H7": 1.74, "Si5–H8": 1.64}, "bader_charge_e": -0.64, "bader_charges_e": {"C1": -0.7, "H2": 0.04, "H3": 0.07, "H4": 0.03, "Si5": 1.61, "H6": -0.62, "H7": -0.47, "H8": -0.61}, "work_function_eV": {"clean": 4.98, "with_it": 4.55}, "d_band_centre_of_the_bonded_atoms_when_clean_eV": 0.62, "largest_move_of_a_slab_atom_Å": 0.27, "wavenumbers_cm-1": "348i 116 137 195 229 297 338 396 492 555 661 696 745 959 1183 1265 1349 1369 1390 1530 2154 2883 2949 3002", "structure_Å": "C1 0.00 0.00 2.04; H2 -0.41 0.98 2.35; H3 -0.92 -0.61 2.02; H4 0.66 -0.41 2.82; Si5 1.59 1.30 1.13; H6 1.96 1.72 2.51; H7 2.79 0.04 1.11; H8 0.67 2.62 0.80; Si(s) 0.29 -0.93 0.06; Nb(s) 1.25 3.00 -1.05; Nb(s) 2.70 0.13 -0.76; Si(s) 3.71 2.58 0.04"}}, "run_times": ["a search for a fragment's poses with the learned potential PET-MAD (95 atoms): 298 s on 16 vCPUs (Intel Xeon).", "a search for a step's saddles with the learned potential PET-MAD (95 atoms): 929 s on 16 vCPUs (Intel Xeon).", "rev-vdW-DF2 search for a saddle and its ends in our DFT code, with the learned potential PET-MAD choosing the steps, 2 runs (95 atoms): 509 to 1,976 s each on 16 vCPUs (AMD EPYC).", "rev-vdW-DF2 relaxation of a slab in our DFT code (87 atoms): 33 s on 16 vCPUs (AMD EPYC).", "rev-vdW-DF2 single point on a slab in our DFT code, with a search for lower electronic states, 3 runs (87 to 95 atoms): 16 to 189 s each on 16 vCPUs (AMD EPYC).", "r²SCAN+rVV10 single point on a slab in our DFT code, with a search for lower electronic states, 2 runs (87 to 95 atoms): 89 to 493 s each on 16 vCPUs (AMD EPYC, Intel Xeon).", "optB88-vdW single point on a slab in our DFT code, with a search for lower electronic states, 2 runs (87 to 95 atoms): 48 to 160 s each on 16 vCPUs (AMD EPYC, Intel Xeon).", "RPBE single point on a slab in our DFT code, with a search for lower electronic states, 2 runs (87 to 95 atoms): 24 to 83 s each on 16 vCPUs (AMD EPYC, Intel Xeon).", "searches for saddles and their ends with a learned potential, and not DFT (95 atoms): 15 s on one shared H100.", "rev-vdW-DF2 force constants of an adsorbate by finite differences in our DFT code, 2 runs (95 atoms): 259 to 356 s each on 16 vCPUs (AMD EPYC)."]}